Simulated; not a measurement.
{"formula": "BaAg2In3", "space_group": "C2/m", "property": "electric field gradients and quadrupole couplings", "method": {"name": "r²SCAN", "program": "dft", "known_error": "In our tests on 74 crystals, 83 quadrupole couplings of various elements lay typically 10% from the measured ones, and within 25% four times in five, though small ones can be far off."}, "notes": ["The gradients are for atoms at rest. Vzz is the tensor's principal value of largest size. A coupling is the size of eQVzz/h, for the isotope's tabulated quadrupole moment Q (Stone, IAEA, INDC(NDS)-0833, 2021). A site's number counts its element's sites in the structure's order.", "Spin–orbit coupling is left out, which can move the gradients at and beside In. In our tests it moved some heavy elements' by next to nothing, and Bi's in Bi₂Se₃ by over half."], "caution": "Some of these results are doubtful; see the notes after them.", "values": {"sites": {"Ba1": {"Vzz_1e21_V_per_m2": 3.66, "asymmetry": 0.29, "isotope": "137Ba", "quadrupole_coupling_size_MHz": 20.9, "highest_NQR_line_MHz": 10.6}, "Ba2": {"Vzz_1e21_V_per_m2": 2.68, "asymmetry": 0.59, "isotope": "137Ba", "quadrupole_coupling_size_MHz": 15.3, "highest_NQR_line_MHz": 8.09}, "Ag1": {"Vzz_1e21_V_per_m2": 5.04, "asymmetry": 0.01}, "Ag2": {"Vzz_1e21_V_per_m2": -0.76, "asymmetry": 0.97}, "Ag3": {"Vzz_1e21_V_per_m2": -2.9, "asymmetry": 0.12}, "In1": {"Vzz_1e21_V_per_m2": -7.95, "asymmetry": 0.54, "Vzz_axis": "at 16° to its shortest bond (to Ag)", "isotope": "115In", "quadrupole_coupling_size_MHz": 148, "highest_NQR_line_MHz": 24.1}, "In2": {"Vzz_1e21_V_per_m2": -8.62, "asymmetry": 0.98, "isotope": "115In", "quadrupole_coupling_size_MHz": 161, "highest_NQR_line_MHz": 24.6}, "In3": {"Vzz_1e21_V_per_m2": -6.66, "asymmetry": 0.07, "Vzz_axis": "along a (towards a neighbouring In)", "isotope": "115In", "quadrupole_coupling_size_MHz": 124, "highest_NQR_line_MHz": 20.7}, "In4": {"Vzz_1e21_V_per_m2": -5.1, "asymmetry": 0.55, "Vzz_axis": "at 70° to its shortest bond (to Ag)", "isotope": "115In", "quadrupole_coupling_size_MHz": 95.1, "highest_NQR_line_MHz": 15.5}, "In5": {"Vzz_1e21_V_per_m2": 6.04, "asymmetry": 0.66, "Vzz_axis": "along b", "isotope": "115In", "quadrupole_coupling_size_MHz": 113, "highest_NQR_line_MHz": 18.1}}}, "structure": {"cell": {"a": 18.49, "b": 4.662, "c": 11.415, "beta": 105.71}, "sites": [["Ba", "2a", 0, 0, 0], ["Ba", "4i", 0.1568, 0, 0.7033], ["Ag", "4i", 0.2011, 0, 0.1175], ["Ag", "4i", 0.3536, 0, 0.5399], ["Ag", "4i", 0.4753, 0, 0.222], ["In", "2d", 0, 0.5, 0.5], ["In", "4i", 0.0453, 0, 0.354], ["In", "4i", 0.2116, 0, 0.3751], ["In", "4i", 0.3329, 0, 0.0378], ["In", "4i", 0.3723, 0, 0.7991]], "relaxed_in": "r²SCAN", "starting_structure": "a calculated one from the Alexandria database"}, "ground_state": {"method": "r²SCAN", "program": "dft", "energy_above_hull_meV_per_atom": 41, "magnetic_order": "none"}, "notes_on_the_results": {"notes": ["By Löwdin's projections, In1's p orbital along the axis of Vzz holds 0.86 electrons, and the two across it 0.71 each on average; In2's p orbital along the axis of Vzz holds 0.83 electrons, and the two across it 0.67 each on average; In3's p orbital along the axis of Vzz holds 0.81 electrons, and the two across it 0.71 each on average. These counts move charge from anions to cations, so they compare only between sites with like neighbours, and to about 0.03 electron. In our tests an imbalance of under 0.2 electron followed the gradient poorly.", "At Ba1, Ba2, Ag1, Ag2 and Ag3, a coarser mesh of k-points may change the gradient by up to a quarter, or by 0.04 × 10²¹ V/m² where it is small.", "Where the asymmetry is near 1, Vzz's sign and axis say little."]}, "run_times": {"this_property": ["r²SCAN single point with electric field gradients, 2 runs (18 atoms): 42 s (225 k-points) and 74 s (480 k-points) on 16 vCPUs (Intel Xeon).", "r²SCAN single point (18 atoms, 225 k-points): 33 s on 16 vCPUs (AMD EPYC).", "Together these used 40 vCPU-minutes."]}}